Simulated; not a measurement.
{"formula": "LiAlTe2", "space_group": "I-42d", "property": "point defect", "of": {"defect": "interstitial Al"}, "method": {"name": "r²SCAN+rVV10 supercell at one k-point, searched from several starting structures in PBEsol, corrected for its size, and set against HSE06's band edges", "program": "VASP 6.6.1, with our DFT code for the band edges and the permittivity, and pydefect 0.10.1 for the correction"}, "notes": ["Charges from +3 to −3 were calculated, in a supercell of 48 atoms whose images lie 11.6 Å apart. There, at one mean-value k-point, away from Γ, VASP relaxed 16 defect structures with PBEsol, and then, with r²SCAN+rVV10, the best at each charge that the defect held. A relaxation stops, often at its first step in the second functional, once it is predicted to gain under 4 meV more in the first or 8 meV in the second, and that gain is counted. One that runs out of steps may have up to 50 meV left. The size correction (after Kumagai and Oba) uses a static permittivity of 7.4 to 8.0 by axis.", "Each charge's spin was chosen at a k-point that splits degenerate levels, and in PBEsol unless another came close there, so a higher one may be the true one. Only its likeliest places were calculated, so a lower one may have been missed. Only the nearest neighbours are listed, so longer bonds may be left out.", "The remaining notes are on the crystal's structure and ground state.", "The gap in r²SCAN+rVV10 is typically 20 to 30% too narrow, by our tests.", "With spin–orbit coupling a gap in r²SCAN+rVV10 is usually too narrow, so it needn't be nearer the real one than the gap without."], "caution": "Some of these results are doubtful; see the notes after them.", "values": {"stable_charges": null, "transition_levels": null, "formation_energy_with_fermi_level_at_valence_band_top_eV": null, "formation_energy_with_fermi_level_in_mid_gap_eV": null}, "structure": {"cell": {"a": 6.35, "c": 11.766}, "sites": [["Li", "4a", 0, 0, 0], ["Al", "4b", 0, 0, 0.5], ["Te", "8d", 0.2669, 0.25, 0.125]], "relaxed_in": "r²SCAN+rVV10", "starting_structure": "a measured one from the Crystallography Open Database"}, "ground_state": {"method": "r²SCAN+rVV10", "program": "our DFT code", "energy_above_hull_meV_per_atom": 0, "magnetic_order": "none"}, "notes_on_the_results": {"notes": ["The band edges are HSE06's, by our DFT code, 3.1 eV apart. Aligned by the mean electrostatic potential, HSE06's valence-band top lies 0.28 eV below r²SCAN+rVV10's, and its conduction-band bottom 0.15 eV above r²SCAN+rVV10's, whose gap is 2.66 eV with the supercell's settings. These values leave out spin–orbit coupling, which narrows the ground state's gap by 0.22 eV. Unless it is said below, a deep level stays put while those edges move, so its depth changes by that edge's shift.", "The defect's levels aren't settled, since at a charge of −3 the whole cell rearranged. Started from the same rearrangement, the perfect supercell gains nothing that matters in PBEsol, so the rearrangement is the defect's own, and reaches too far for this cell.", "The study goes on without counting those runs of the defect, so none of the numbers below is settled. As the Fermi level rises through the gap, the defect's charge goes from +3 to +2, then +1, then 0, then −1. (+3/+2) lies 0.61 eV above the valence-band top and 2.47 eV below the conduction-band bottom. (+2/+1) lies 0.65 eV above the valence-band top and 2.43 eV below the conduction-band bottom. (+1/0) lies 2.36 eV above the valence-band top and 0.72 eV below the conduction-band bottom. (0/−1) lies 2.54 eV above the valence-band top and 0.54 eV below the conduction-band bottom.", "At a charge of +3, it has 4 Te at 2.64 Å and 1 Li at 3.07 Å. At a charge of +2, with one unpaired electron and 41% of the atoms' spin on one Al, it has 2 Li at 2.87 Å, 6 Te at 2.91 to 3.29 Å and 2 Al at 3.03 Å. At a charge of +1, it has 2 Li at 2.80 to 2.86 Å, 2 Al at 2.93 Å and 6 Te at 2.98 to 3.33 Å. At a charge of 0, with one unpaired electron and 71% of the atoms' spin on two Al and three Te, it has 2 Al at 2.60 to 3.00 Å, 2 Li at 2.73 to 2.86 Å and 3 Te at 2.98 to 3.16 Å. At a charge of −1, it has 1 Al at 2.51 Å, 2 Te at 2.68 to 2.95 Å and 2 Li at 3.03 to 3.11 Å, and 2 Te atoms have moved 0.7 Å away from it.", "Formation energy, not settled: 2.41 eV with the Fermi level in mid-gap (−0.39 eV at the valence-band top and 2.69 eV at the conduction-band bottom), under the conditions of growth that favour the defect most, with a chemical potential, counted from the element at 0 K, of 0.00 eV for Al, in equilibrium with elemental Al. Under the conditions that favour it least, it costs 1.54 eV more. Where the energy is below zero, the defect would form until it had moved the Fermi level.", "At a charge of 0 the defect can capture a hole from the valence-band top, which frees 2.36 eV. Its luminescence isn't settled, since its levels aren't, so these numbers are only for information. The atoms then move, by 5.9 amu^½ Å in mass-weighted distance, and give 0.43 eV to phonons, so the emission peaks at 1.92 eV. Of that relaxation, 0.07 eV is the correction for the cell's size, mostly for the ions' polarisation beyond it. The motion and its forces are only those within the cell. By the forces that set off that motion, the phonons' mean energy is 23 meV, and so the Huang–Rhys factor is 19. That makes the band 0.23 eV wide at half its height in the cold, and 0.36 eV at 300 K. The two states' parabolas cross 2.1 eV up, which is the classical barrier to capture without light. Any error in HSE06's gap passes into these energies.", "At a charge of −2 and −3 at least one starting structure didn't settle, or rearranged the whole cell, and is left out.", "These further numbers aren't settled. Another state at a charge of −3 isn't counted, since the whole cell rearranged. If it is counted, then by r²SCAN+rVV10's own states, at +3, +2, +1, 0, −1, −2 and −3, the uncounted state at a charge of −3 misses being stable by 0.10 eV."], "on_the_method": {"known_error": "This sort of defect wasn't checked systematically, but donors' levels deeper than 0.1 eV were 0.4 eV from measured ones on average, and anion vacancies' 0.6 eV; formation energies were 0.5 eV off for Schottky and Frenkel pairs, nearly all in halides, and a like calculation of neutral oxygen vacancies was 0.8 eV off."}}, "run_times": {"this_property": ["Our DFT code, r²SCAN single point, 2 runs (8 atoms): 8 s (36 k-points) and 10 s (200 k-points) on 4 vCPUs (AMD EPYC).", "Our DFT code, r²SCAN single point with band energies, 2 runs (8 atoms, 36 k-points): 7 s (bands at 10 k-points) and 14 s (bands at 49 k-points) on 4 vCPUs (AMD EPYC).", "Our DFT code, HSE06 single point with band energies (8 atoms, 75 k-points, bands at 4 k-points): 49 s on 16 vCPUs (AMD EPYC).", "Our DFT code, r²SCAN single point with band energies (8 atoms, 75 k-points, bands at 4 k-points): 7 s on 4 vCPUs (AMD EPYC).", "Our DFT code, r²SCAN DFPT Γ-point phonons, permittivity and Born charges with their ground state (8 atoms, 75 k-points, further k-points of its own for the field's response): 36 s on 16 vCPUs (AMD EPYC).", "pydefect, finite-size charge corrections, 23 runs: 2 to 3 s each on 4 vCPUs, summing to 59 s.", "Its runs, timed or not, include those on the perfect crystal, and any on an element, but not those behind its hull of competing phases."]}}